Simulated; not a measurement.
{"material": "amorphous SiO₂/largely crystalline HfO₂ with an oxide layer of 75% Ce and 25% Ga", "family": "dipole layers between amorphous silica and largely crystalline hafnia", "design": {"dopant": "Ce", "codopant": "Ga", "share": 25}, "added_cations_1e14_per_cm2": {"Ce": 5.44, "Ga": 1.81}, "method": "Learned potentials made this structure. NEP89 quenched the two films, and PET-MAD relaxed them, and then, with every mass set to 25 u, melted the middle of the stack at 5000 K, held it at 3200 K for 4.5 ps, cooled it to 1400 K in 9 ps and then to 100 K, and relaxed it. r²SCAN at 500 eV (PAW, Γ point, dipole correction) then relaxed it for up to 12 steps, towards 0.12 eV/Å. Atoms tagged 0 stayed where the potentials put them, and those tagged 2 moved as one body. The undoped stacks' and crystalline oxides' values were calculated beforehand in the DFT code, with the same PAW files. A threshold shift is the vacuum step of a blank, which is the same stack with a layer of HfO₂, less this stack's.", "check_against_measurements": "This method missed its check: for six elements, differences between mean shifts were 0.32 V off, where 0.25 was allowed and predicting no change gives 0.44. That supports a large change's direction, and not its size. The other quantities are unchecked. No measured shift was compared for Ce. No measured shift was compared for Ga.", "limits": "There is no silicon channel, gate metal or fixed charge, and the layer was put at the interface by hand. The potentials have no explicit long-range electrostatics. PET-MAD's energies favour large dipoles more than r²SCAN's do, so it probably exaggerates differences between layers. The slab's free faces can set its gap. The melt's height is fixed by an assumed volume for each oxide, which the added thickness mostly repeats.", "note": "This is one small glass. Its step scatters from glass to glass by 0.6 to 1.2 V, depending on the layer, so only the mean of many is a prediction. A state's shares are as the DFT code divides it among the atoms, and another division would give other shares.", "zero_of_the_shifts": "The blank only adds HfO₂ to HfO₂, which should shift nothing, yet its vacuum step lies 0.26 ± 0.05 V from that of the stack with no layer, for an unknown cause. So the zero of these shifts is unsure by about that much, and those from the blank were mostly more negative than the measured ones.", "threshold_shift_of_all_cells_V": {"mean": -0.463, "standard_error": 0.065, "cells": 123, "mean_from_the_stack_with_no_layer": -0.201}, "r2SCAN": {"vacuum_step_hafnia_less_silica_eV": -0.549, "slab_gap_eV": 1.16, "highest_filled_state_shares": {"O": 0.95, "Si": 0.0, "Hf": 0.04, "Ce": 0.0, "Ga": 0.0}, "lowest_empty_state_shares": {"O": 0.04, "Si": 0.0, "Hf": 0.0, "Ce": 0.96, "Ga": 0.0}, "threshold_shift_V": -1.04, "largest_force_left_eV_per_angstrom": 0.111, "dopants": {"Ce": {"effective_coordination_number": 5.29, "oxygen_bond_angstrom": 2.254, "share_of_its_oxygens_on_Si": 0.3, "share_of_its_oxygens_on_Hf": 0.63}, "Ga": {"effective_coordination_number": 4.44, "oxygen_bond_angstrom": 1.897, "share_of_its_oxygens_on_Si": 0.11, "share_of_its_oxygens_on_Hf": 0.44}}, "Si_O_Si_bridges": 41, "oxygens_on_one_Si": 14, "O_O_bonds": 0}, "structure_from_the_learned_potentials": {"cell_angstrom": [10.5, 10.5, 29.0], "elements": "O Si O O Si O O O O O O O Si Si O O Si Si O O Si O O O O O O Si Si O Si Si O Si Si Si O Si O O O Si Si O O O O O Si Si O O Si Si O O O O O O Si O O O O Si O O O O Si O O O O Hf O O Hf O O O O O O O Hf O O O O O O Hf O O O O Hf O O O Hf Hf O O Hf Hf O O O O O O O O Hf O Hf O Hf Hf O Hf O Hf O Hf O Hf Hf O Hf O O Hf O Hf Hf O O Hf O Hf O O Ce O O Ce O O Ga O O O O Ga O Ce Ce Ce Ce O O O O", "tags": "11101010001001110000010010011111101100010101111100010010000101001011001012222211221111222121212211221211112221111112122212222121211121212221121111111111111111111111111", "positions_angstrom": [[4.825, 9.17, 15.933], [3.073, 5.782, 14.302], [7.142, 9.506, 11.21], [10.174, 3.996, 5.139], [4.234, 1.85, 10.947], [6.128, 1.006, 5.617], [5.503, 1.487, 9.992], [4.032, 7.667, 8.24], [0.287, 7.834, 7.455], [8.171, 8.088, 7.804], [1.106, 9.5, 12.078], [9.475, 1.37, 5.53], [5.433, 10.312, 6.511], [3.343, 4.415, 9.505], [10.016, 8.626, 9.784], [9.496, 0.136, 11.381], [9.619, 8.668, 8.204], [2.504, 10.096, 6.773], [2.319, 4.42, 5.517], [2.261, 8.677, 5.97], [0.765, 8.012, 5.91], [7.015, 7.188, 9.884], [1.303, 0.606, 6.4], [10.314, 9.224, 5.299], [2.123, 4.487, 14.655], [5.412, 8.695, 6.193], [7.575, 3.194, 5.441], [10.063, 0.891, 18.931], [2.72, 9.66, 11.762], [1.942, 5.03, 10.04], [6.134, 8.368, 10.674], [7.949, 0.446, 11.124], [10.134, 4.005, 9.71], [4.936, 7.294, 6.936], [4.926, 5.816, 11.755], [0.655, 4.489, 10.89], [6.409, 2.52, 7.743], [6.594, 1.3, 8.804], [6.242, 6.45, 7.383], [3.385, 2.917, 10.078], [8.523, 5.543, 8.363], [10.17, 9.187, 11.312], [10.264, 0.127, 6.184], [7.956, 1.041, 9.589], [6.263, 4.994, 12.222], [3.725, 5.599, 12.797], [5.47, 7.387, 11.795], [3.593, 9.393, 13.066], [9.132, 2.937, 5.847], [0.816, 5.0, 5.771], [6.099, 10.469, 7.994], [2.761, 8.498, 10.589], [6.217, 2.586, 6.118], [9.75, 4.507, 8.236], [10.386, 5.709, 11.656], [9.269, 3.171, 7.451], [0.504, 5.069, 7.369], [4.152, 6.164, 6.06], [0.719, 6.55, 5.207], [5.018, 9.196, 9.87], [3.755, 4.588, 6.29], [6.497, 7.525, 20.13], [2.544, 9.824, 8.365], [3.454, 4.271, 7.854], [7.456, 1.489, 12.206], [7.463, 6.754, 8.376], [9.415, 9.701, 14.722], [4.833, 2.463, 12.31], [3.888, 0.28, 6.37], [4.923, 3.544, 5.791], [3.552, 8.837, 9.233], [9.679, 10.195, 7.647], [5.139, 9.296, 18.653], [2.672, 2.412, 21.841], [10.446, 2.403, 22.036], [4.076, 7.653, 22.331], [2.704, 0.655, 23.792], [7.956, 0.655, 23.792], [8.224, 2.517, 16.269], [9.289, 4.379, 16.377], [10.44, 5.9, 22.04], [7.95, 4.154, 23.807], [3.881, 4.165, 20.177], [7.413, 7.591, 16.054], [6.886, 2.938, 14.906], [9.415, 6.225, 14.388], [9.323, 4.15, 22.332], [2.7, 4.152, 23.802], [0.266, 0.648, 23.851], [4.28, 6.149, 15.329], [2.664, 5.898, 21.844], [2.015, 7.026, 14.236], [7.914, 5.898, 21.846], [5.211, 4.23, 18.536], [7.923, 2.414, 21.846], [10.447, 9.398, 22.032], [3.734, 0.775, 20.279], [1.382, 4.1, 19.898], [1.414, 2.403, 23.424], [7.953, 7.651, 23.797], [1.34, 8.72, 19.263], [5.512, 7.658, 23.861], [3.117, 9.458, 19.62], [8.455, 9.379, 16.404], [0.995, 6.146, 18.517], [1.337, 2.91, 17.656], [4.076, 4.154, 22.331], [6.665, 2.406, 23.428], [5.193, 9.403, 22.039], [0.903, 3.426, 12.081], [9.237, 7.442, 20.284], [6.448, 5.771, 17.945], [9.123, 4.194, 20.078], [6.548, 4.184, 20.054], [6.777, 2.934, 17.787], [0.262, 7.651, 23.856], [6.65, 3.078, 12.985], [5.516, 0.654, 23.854], [9.328, 7.649, 22.328], [5.509, 4.154, 23.86], [7.005, 9.395, 19.85], [4.082, 0.656, 22.327], [2.701, 7.651, 23.799], [6.66, 5.903, 23.431], [5.197, 2.407, 22.038], [7.65, 2.474, 19.696], [5.19, 5.906, 22.045], [10.248, 7.843, 18.603], [2.671, 9.402, 21.843], [2.635, 5.848, 19.703], [7.674, 5.998, 19.739], [6.455, 0.88, 19.527], [1.413, 9.398, 23.424], [7.43, 0.594, 16.494], [7.923, 9.401, 21.844], [10.43, 4.344, 18.475], [0.259, 4.15, 23.858], [9.333, 0.65, 22.326], [6.663, 9.403, 23.426], [9.034, 6.051, 18.177], [10.19, 10.447, 17.61], [1.409, 5.898, 23.428], [3.646, 7.577, 20.224], [2.556, 2.417, 19.592], [2.904, 0.163, 17.891], [10.023, 7.826, 16.531], [0.114, 3.94, 14.058], [8.268, 8.933, 18.414], [8.983, 0.601, 20.132], [0.377, 8.31, 14.35], [3.208, 0.581, 11.134], [4.502, 5.339, 10.235], [8.797, 6.255, 16.252], [1.774, 9.824, 15.246], [3.862, 5.737, 18.119], [8.567, 4.057, 12.949], [10.097, 2.158, 15.262], [3.598, 9.913, 14.791], [9.482, 8.132, 12.325], [5.238, 7.281, 16.907], [1.596, 1.192, 16.401], [8.463, 6.124, 12.427], [5.074, 0.724, 17.399], [4.061, 2.592, 18.125], [3.751, 1.127, 15.569], [0.972, 1.15, 19.637], [9.293, 2.287, 18.318]]}, "structure_after_r2SCAN": {"cell_angstrom": [10.5, 10.5, 29.0], "elements": "O Si O O Si O O O O O O O Si Si O O Si Si O O Si O O O O O O Si Si O Si Si O Si Si Si O Si O O O Si Si O O O O O Si Si O O Si Si O O O O O O Si O O O O Si O O O O Si O O O O Hf O O Hf O O O O O O O Hf O O O O O O Hf O O O O Hf O O O Hf Hf O O Hf Hf O O O O O O O O Hf O Hf O Hf Hf O Hf O Hf O Hf O Hf Hf O Hf O O Hf O Hf Hf O O Hf O Hf O O Ce O O Ce O O Ga O O O O Ga O Ce Ce Ce Ce O O O O", "tags": "11101010001001110000010010011111101100010101111100010010000101001011001012222211221111222121212211221211112221111112122212222121211121212221121111111111111111111111111", "positions_angstrom": [[4.709, 9.101, 15.843], [2.988, 5.721, 14.225], [7.131, 9.463, 11.204], [10.174, 3.996, 5.139], [4.179, 1.819, 10.899], [6.128, 1.006, 5.617], [5.476, 1.486, 9.97], [4.032, 7.667, 8.24], [0.287, 7.834, 7.455], [8.171, 8.088, 7.804], [1.076, 9.458, 12.049], [9.475, 1.37, 5.53], [5.433, 10.312, 6.511], [3.31, 4.397, 9.488], [10.0, 8.617, 9.779], [9.47, 0.118, 11.4], [9.619, 8.668, 8.204], [2.504, 10.096, 6.773], [2.319, 4.42, 5.517], [2.261, 8.677, 5.97], [0.765, 8.012, 5.91], [6.998, 7.171, 9.884], [1.303, 0.606, 6.4], [10.314, 9.224, 5.299], [2.019, 4.441, 14.566], [5.412, 8.695, 6.193], [7.575, 3.194, 5.441], [9.837, 0.808, 18.769], [2.683, 9.624, 11.718], [1.918, 5.021, 10.027], [6.098, 8.353, 10.666], [7.918, 0.414, 11.139], [10.11, 3.991, 9.706], [4.936, 7.294, 6.936], [4.859, 5.804, 11.708], [0.636, 4.483, 10.876], [6.409, 2.52, 7.743], [6.594, 1.3, 8.804], [6.242, 6.45, 7.383], [3.336, 2.891, 10.036], [8.523, 5.543, 8.363], [10.136, 9.169, 11.304], [10.264, 0.127, 6.184], [7.939, 1.037, 9.615], [6.195, 4.984, 12.164], [3.64, 5.56, 12.715], [5.407, 7.369, 11.762], [3.583, 9.361, 12.997], [9.132, 2.937, 5.847], [0.816, 5.0, 5.771], [6.099, 10.469, 7.994], [2.739, 8.452, 10.561], [6.217, 2.586, 6.118], [9.75, 4.507, 8.236], [10.367, 5.717, 11.614], [9.269, 3.171, 7.451], [0.504, 5.069, 7.369], [4.152, 6.164, 6.06], [0.719, 6.55, 5.207], [5.0, 9.204, 9.867], [3.755, 4.588, 6.29], [6.231, 7.4, 19.884], [2.544, 9.824, 8.365], [3.454, 4.271, 7.854], [7.382, 1.411, 12.242], [7.463, 6.754, 8.376], [9.299, 9.649, 14.605], [4.748, 2.437, 12.271], [3.888, 0.28, 6.37], [4.923, 3.544, 5.791], [3.54, 8.831, 9.226], [9.679, 10.195, 7.647], [4.911, 9.222, 18.536], [2.412, 2.327, 21.686], [10.187, 2.319, 21.881], [3.817, 7.568, 22.176], [2.445, 0.57, 23.637], [7.696, 0.571, 23.637], [8.04, 2.433, 16.155], [9.118, 4.302, 16.235], [10.18, 5.815, 21.885], [7.69, 4.069, 23.652], [3.644, 4.085, 20.014], [7.247, 7.508, 15.869], [6.747, 2.993, 14.807], [9.32, 6.132, 14.286], [9.064, 4.066, 22.176], [2.441, 4.067, 23.646], [0.006, 0.564, 23.696], [4.202, 6.035, 15.252], [2.404, 5.813, 21.689], [1.963, 6.985, 14.171], [7.654, 5.813, 21.691], [4.982, 4.135, 18.373], [7.663, 2.329, 21.69], [10.187, 9.314, 21.877], [3.493, 0.697, 20.115], [1.143, 4.026, 19.772], [1.154, 2.318, 23.268], [7.693, 7.566, 23.642], [1.068, 8.691, 19.118], [5.252, 7.573, 23.706], [2.862, 9.384, 19.479], [8.257, 9.32, 16.227], [0.772, 6.085, 18.396], [1.139, 2.869, 17.511], [3.817, 4.07, 22.176], [6.405, 2.321, 23.273], [4.933, 9.318, 21.884], [0.849, 3.411, 12.056], [8.958, 7.378, 20.125], [6.275, 5.621, 17.744], [8.878, 4.107, 19.924], [6.297, 4.084, 19.902], [6.575, 2.831, 17.644], [0.002, 7.567, 23.701], [6.562, 3.056, 12.896], [5.256, 0.57, 23.698], [9.068, 7.564, 22.173], [5.25, 4.069, 23.705], [6.779, 9.277, 19.706], [3.822, 0.571, 22.172], [2.441, 7.566, 23.643], [6.4, 5.819, 23.276], [4.938, 2.322, 21.883], [7.422, 2.388, 19.553], [4.93, 5.821, 21.89], [10.008, 7.766, 18.475], [2.411, 9.317, 21.688], [2.419, 5.77, 19.555], [7.44, 5.886, 19.585], [6.248, 0.775, 19.374], [1.153, 9.314, 23.268], [7.222, 0.528, 16.302], [7.663, 9.317, 21.689], [10.225, 4.266, 18.354], [-0.001, 4.065, 23.702], [9.074, 0.566, 22.171], [6.403, 9.318, 23.27], [8.818, 5.962, 18.029], [9.937, 10.375, 17.436], [1.149, 5.814, 23.272], [3.384, 7.504, 20.061], [2.336, 2.353, 19.454], [2.692, 0.042, 17.728], [9.841, 7.755, 16.407], [-0.003, 3.892, 14.013], [8.004, 8.856, 18.225], [8.77, 0.513, 19.972], [0.265, 8.215, 14.298], [3.156, 0.544, 11.07], [4.477, 5.327, 10.185], [8.601, 6.17, 16.116], [1.656, 9.757, 15.106], [3.672, 5.674, 17.984], [8.486, 4.023, 12.781], [9.933, 2.106, 15.159], [3.488, 9.865, 14.716], [9.426, 8.095, 12.278], [5.106, 7.212, 16.842], [1.403, 1.1, 16.291], [8.398, 6.084, 12.306], [4.895, 0.64, 17.304], [3.84, 2.498, 17.985], [3.601, 1.08, 15.465], [0.762, 1.069, 19.433], [9.084, 2.211, 18.174]]}, "run_times": ["melt and quench of 2 cells with the learned potential PET-MAD, 64 runs (167 atoms): 2,063 to 5,001 s each on 4 vCPUs (AMD EPYC, Intel Xeon).", "r²SCAN relaxation, 128 runs (167 atoms): 434 to 13,799 s each on 16 vCPUs (AMD EPYC, Intel Xeon).", "HSE06 single point, 4 runs (167 atoms): 563 to 1,136 s each on 16 vCPUs (AMD EPYC, Intel Xeon)."]}